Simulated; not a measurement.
{"formula": "HfCoSi", "space_group": "Pnma", "property": "surface energy and work function", "of": {"face": "(0 0 1)", "termination": "Hf, with Si at 0.61 Å beneath it as cut"}, "method": {"name": "r²SCAN on a slab", "program": "dft", "known_error": "In our r²SCAN tests on four faces of Fe and Ni, work functions were 0.25 to 1.0 eV too low, and Fe's mean surface energy matched measurement; other magnets' are untested."}, "notes": ["The slab was started in the crystal's magnetic order, and no other was tried at the face.", "The surface stress is rough: in our test on one face of a metal, it went from 0.8 to 1.9 N/m with the mesh and the thickness.", "The moments are sizes, for each element's outermost atoms, however deep those lie. Each is within a sphere whose radius is about 0.4 of its atom's shortest bond, so a change in that bond at the face changes the value by that alone.", "The cut breaks 24.5 Hf–Co (2.75 to 2.76 Å), 16.3 Hf–Si (2.74 Å), 8.2 Co–Si (2.45 Å) and 8.2 Hf–Hf (3.27 Å) bonds per nm², for the two new faces together.", "The slab is bare and stoichiometric. A learned potential (PET-OMat) chose its cut and starting positions, from which r²SCAN relaxed it. A reconstruction may have been missed, and no other thickness was tried.", "The values leave out spin–orbit coupling.", "The remaining notes are on the crystal's structure and ground state.", "r²SCAN can give a metal moments that are too large, or that the real one lacks, and can choose the wrong order."], "caution": "Some of these results are doubtful; see the notes after them.", "structure": {"cell": {"a": 6.351, "b": 3.86, "c": 7.017}, "sites": [["Hf", "4c", 0.0041, 0.25, 0.1941], ["Co", "4c", 0.1508, 0.25, 0.5649], ["Si", "4c", 0.2834, 0.25, 0.8924]], "relaxed_in": "r²SCAN", "starting_structure": "a calculated one from the Materials Project", "slab": {"atoms": 24, "thickness_A": 14.0, "surface_cell": {"a": 3.86, "b": 6.35, "gamma": 90.0}}}, "values": {"surface_energy_J_per_m2": 2.85, "work_function_eV": 3.44, "tensile_surface_stress_averaged_over_directions_N_per_m": 1.2, "outer_atoms_move_out_from_slab_middle_A": {"Hf": -0.23}, "moment_within_spheres_of_topmost_atoms_μB": {"Co": 1.24}, "their_moment_within_spheres_in_the_crystal_μB": {"Co": 0.8}}, "ground_state": {"method": "r²SCAN", "program": "dft", "energy_above_hull_meV_per_atom": 0, "magnetic_order": "ferromagnetic"}, "notes_on_the_results": {"notes": ["Those differ slightly, which adds to the error of any difference between the runs, and can by itself fail a check.", "Another cut of this face gives 2.5 J/m²."]}, "run_times": {"this_property": ["The learned potential PET-OMat, first guess at the structure, which DFT may not use (12 atoms): 7 s on 4 vCPUs (Intel Xeon).", "The learned potential PET-OMat, screening and relaxations of candidate slabs, 3 runs (at most 96 atoms): from 38 s (1 face) to 2.8 min (14 faces) on 16 vCPUs (AMD EPYC), summing to 4.3 min.", "r²SCAN relaxation in a fixed cell, 4 runs (spin-polarised, cell with vacuum): from 1.8 min (24 atoms, 60 k-points, 6 steps) to 6.1 min (48 atoms, 30 k-points, 7 steps) on 16 vCPUs (AMD EPYC), summing to 13 min.", "r²SCAN single point, 9 runs (spin-polarised): from 53 s (12 atoms, 1,260 k-points) to 5.0 min (48 atoms, 56 k-points, cell with vacuum) on 16 vCPUs (AMD EPYC), summing to 19 min.", "r²SCAN relaxation in a fixed cell (24 atoms, 60 k-points, spin-polarised, cell with vacuum, 10 steps): 20 min on 32 vCPUs (AMD EPYC).", "Together these used 20 vCPU-hours.", "These runs were for 5 cuts of its faces together."]}}